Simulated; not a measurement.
{"material": "amorphous SiO₂/largely crystalline HfO₂ with an oxide layer of 75% Dy and 25% Sr", "family": "dipole layers between amorphous silica and largely crystalline hafnia", "design": {"dopant": "Dy", "codopant": "Sr", "share": 25}, "added_cations_1e14_per_cm2": {"Dy": 5.44, "Sr": 1.81}, "method": "Learned potentials made this structure. NEP89 quenched the two films, and PET-MAD relaxed them, and then, with every mass set to 25 u, melted the middle of the stack at 5000 K, held it at 3200 K for 4.5 ps, cooled it to 1400 K in 9 ps and then to 100 K, and relaxed it. r²SCAN in our DFT code at 500 eV (PAW, Γ point, dipole correction) then relaxed it for up to 12 steps, towards 0.12 eV/Å. Atoms tagged 0 stayed where the potentials put them, and those tagged 2 moved as one body. The undoped stacks' and crystalline oxides' values were calculated beforehand in our DFT code, with the same PAW files. A threshold shift is the vacuum step of a blank, which is the same stack with a layer of HfO₂, less this stack's. The learned potential is poor for open 4f shells, so it melted Y in place of Dy, and only the DFT relaxation tells the two apart. There Dy is trivalent, with its 4f electrons held in the core, so their levels are left out of the gap.", "check_against_measurements": "This method missed its check: for six elements, differences between mean shifts were 0.32 V off, where 0.25 was allowed and predicting no change gives 0.44. That supports a large change's direction, and not its size. The other quantities are unchecked. Measured with Dy alone, in other stacks: about −0.25 V from a 1 nm cap, of which an unknown share reached the interface (Van Elshocht et al., Journal of Vacuum Science and Technology B 27, 209, 2009). Measured with Sr alone, in other stacks: the most negative of five caps of unknown dose (Kirsch et al., Applied Physics Letters, 2008), whose shifts were 0.25 to 0.6 V in size (Sivasubramani et al., VLSI Symposium 2007).", "limits": "There is no silicon channel, gate metal or fixed charge, and the layer was put at the interface by hand. The potentials have no explicit long-range electrostatics. PET-MAD's energies favour large dipoles more than r²SCAN's do, so it probably exaggerates differences between layers. The slab's free faces can set its gap. The melt's height is fixed by an assumed volume for each oxide, which the added thickness mostly repeats.", "note": "This is one small glass. Its step scatters from glass to glass by 0.6 to 1.2 V, depending on the layer, so only the mean of many is a prediction. A state's shares are as our DFT code divides it among the atoms, and another division would give other shares.", "caution": "Some of these results are doubtful; see the notes after them.", "zero_of_the_shifts": "The blank only adds HfO₂ to HfO₂, which should shift nothing, yet its vacuum step lies 0.26 ± 0.05 V from that of the stack with no layer, for an unknown cause. So the zero of these shifts is unsure by about that much, and those from the blank were mostly more negative than the measured ones.", "threshold_shift_of_all_cells_V": {"mean": -0.654, "standard_error": 0.077, "cells": 128, "mean_from_the_stack_with_no_layer": -0.39}, "r2SCAN": {"vacuum_step_hafnia_less_silica_eV": -2.059, "slab_gap_eV": 3.477, "highest_filled_state_shares": {"O": 0.95, "Si": 0.02, "Hf": 0.0, "Dy": 0.02, "Sr": 0.0}, "lowest_empty_state_shares": {"O": 0.4, "Si": 0.0, "Hf": 0.6, "Dy": 0.0, "Sr": 0.0}, "threshold_shift_V": 0.664, "largest_force_left_eV_per_angstrom": 0.705, "dopants": {"Dy": {"effective_coordination_number": 5.35, "oxygen_bond_angstrom": 2.263, "share_of_its_oxygens_on_Si": 0.59, "share_of_its_oxygens_on_Hf": 0.48}, "Sr": {"effective_coordination_number": 5.6, "oxygen_bond_angstrom": 2.617, "share_of_its_oxygens_on_Si": 0.67, "share_of_its_oxygens_on_Hf": 0.5}}, "Si_O_Si_bridges": 41, "oxygens_on_one_Si": 15, "O_O_bonds": 0}, "structure_from_the_learned_potentials": {"cell_angstrom": [10.5, 10.5, 29.0], "elements": "O O Si O Si O O O O O Si Si O O O O O O O Si O O Si O O O O O Si O O O O Si O Si O Si O O Si O O O Si O O O Si O Si Si Si Si Si O O O O O O O O O Si Si Si Si O Si O Si O O O Hf O O O O O O O Hf Hf O O O O O Hf Hf O O O O O O Hf Hf O O Hf O Hf O O Hf Hf O Hf Hf O O Hf O Hf O O Hf O O O O O O Hf O Hf O O Hf O O O Hf O Hf Hf O O Hf Hf O O O Dy O O O Dy Dy Dy Dy Dy O O O O O Sr O Sr", "tags": "1110110010000111110001001100101010111010100110110100000000110000011111112122121211122221112122111121111112211221122212222121222211221112112221121111111111111111111", "positions_angstrom": [[1.796, 3.675, 11.802], [10.4, 4.067, 9.448], [2.4, 0.468, 9.365], [2.556, 7.418, 8.643], [2.626, 2.327, 11.504], [5.597, 2.575, 13.934], [2.048, 0.667, 7.816], [3.734, 3.728, 5.882], [1.608, 9.633, 9.785], [0.396, 8.59, 7.598], [4.088, 7.032, 8.293], [5.14, 9.681, 6.764], [4.251, 5.845, 7.205], [0.929, 1.953, 14.892], [4.156, 2.559, 11.122], [7.126, 4.106, 12.327], [0.093, 7.723, 9.967], [0.946, 6.072, 11.803], [7.866, 5.01, 7.493], [4.957, 4.532, 6.567], [5.914, 10.472, 7.965], [8.26, 10.456, 9.234], [1.022, 4.642, 8.456], [4.654, 8.32, 7.503], [6.275, 1.526, 10.056], [6.418, 8.861, 10.141], [7.579, 8.41, 7.794], [7.849, 2.363, 8.233], [6.493, 3.933, 13.776], [9.134, 9.117, 5.722], [0.002, 1.185, 12.52], [1.551, 3.405, 7.544], [7.056, 4.405, 9.825], [1.189, 8.236, 8.946], [5.19, 0.368, 12.216], [9.95, 6.031, 12.406], [4.503, 8.253, 11.96], [7.139, 3.821, 8.313], [3.446, 5.61, 12.103], [9.204, 5.132, 5.35], [2.201, 5.233, 11.21], [6.347, 9.361, 5.688], [3.873, 10.435, 6.09], [2.225, 5.083, 9.578], [4.968, 1.137, 10.862], [7.524, 7.031, 5.607], [6.538, 6.582, 11.506], [1.777, 1.679, 10.267], [2.306, 0.413, 6.232], [3.939, 0.336, 9.826], [7.704, 5.474, 5.945], [7.001, 9.549, 8.788], [0.225, 5.644, 5.738], [2.143, 3.384, 6.002], [7.676, 8.526, 6.169], [5.615, 3.677, 7.784], [6.231, 4.824, 5.538], [2.024, 1.841, 5.499], [4.876, 6.798, 9.651], [8.725, 1.816, 10.82], [0.423, 7.21, 5.282], [0.58, 5.734, 7.332], [1.295, 9.807, 5.567], [1.266, 4.502, 5.173], [0.193, 8.676, 6.007], [5.502, 7.679, 10.874], [7.336, 5.241, 11.161], [7.808, 1.493, 9.603], [8.912, 5.63, 11.193], [4.532, 2.435, 15.162], [2.578, 1.339, 12.815], [1.125, 0.996, 13.616], [9.362, 6.819, 21.992], [4.056, 0.934, 15.494], [7.613, 9.572, 23.765], [5.865, 8.283, 23.386], [4.052, 8.222, 19.874], [2.367, 4.299, 21.802], [4.103, 5.43, 20.13], [4.116, 1.889, 23.824], [7.693, 3.026, 19.255], [4.274, 2.948, 19.496], [7.53, 6.317, 16.407], [9.369, 3.04, 23.39], [0.614, 0.455, 22.291], [5.87, 4.291, 21.805], [0.618, 1.889, 23.819], [4.356, 6.166, 16.462], [0.683, 0.287, 20.157], [5.472, 5.161, 14.206], [9.363, 8.284, 23.384], [9.454, 9.612, 19.687], [4.11, 9.573, 23.76], [7.614, 7.131, 23.812], [5.924, 0.241, 18.043], [0.607, 2.938, 19.822], [0.574, 5.467, 20.166], [0.68, 8.274, 19.788], [7.614, 5.7, 22.286], [7.645, 6.59, 18.395], [4.047, 0.237, 20.044], [9.475, 5.412, 18.116], [4.101, 6.698, 18.456], [5.379, 2.964, 16.543], [2.406, 9.352, 19.632], [4.112, 7.133, 23.812], [4.114, 4.328, 23.758], [2.439, 4.047, 19.639], [0.665, 1.481, 18.39], [0.61, 9.574, 23.756], [4.113, 5.702, 22.286], [5.975, 5.05, 16.201], [7.61, 10.34, 20.184], [7.618, 1.887, 23.827], [4.115, 0.455, 22.298], [0.616, 4.33, 23.753], [1.44, 3.443, 16.038], [5.868, 9.542, 21.807], [2.365, 6.822, 21.988], [5.869, 3.037, 23.392], [2.367, 1.569, 22.004], [1.459, 9.988, 14.092], [5.864, 6.815, 21.995], [2.278, 5.462, 18.255], [2.362, 9.545, 21.802], [9.367, 4.294, 21.802], [2.367, 3.041, 23.388], [5.868, 1.566, 22.01], [5.761, 9.559, 19.615], [6.052, 7.81, 18.557], [9.365, 1.57, 22.006], [7.616, 0.452, 22.299], [9.565, 0.3, 18.063], [2.474, 7.943, 17.967], [5.924, 5.193, 18.266], [2.363, 8.285, 23.381], [2.299, 2.777, 17.824], [5.965, 3.939, 19.797], [0.614, 5.704, 22.28], [7.619, 4.328, 23.76], [9.358, 9.545, 21.805], [9.438, 4.135, 19.672], [0.615, 6.792, 18.418], [0.615, 7.134, 23.808], [0.168, 7.473, 16.558], [7.679, 5.474, 20.17], [3.305, 5.894, 14.271], [9.841, 4.678, 13.321], [3.308, 3.524, 15.072], [8.947, 7.967, 18.756], [3.784, 9.731, 13.343], [9.526, 5.931, 15.216], [4.106, 1.341, 17.88], [1.734, 8.879, 16.009], [10.041, 3.271, 11.425], [9.595, 7.252, 13.384], [2.14, 0.058, 17.888], [3.175, 8.034, 14.721], [7.526, 3.996, 15.049], [10.237, 2.845, 17.194], [9.826, 9.549, 11.243], [1.178, 5.226, 15.338], [7.808, 1.76, 17.116]]}, "structure_after_r2SCAN": {"cell_angstrom": [10.5, 10.5, 29.0], "elements": "O O Si O Si O O O O O Si Si O O O O O O O Si O O Si O O O O O Si O O O O Si O Si O Si O O Si O O O Si O O O Si O Si Si Si Si Si O O O O O O O O O Si Si Si Si O Si O Si O O O Hf O O O O O O O Hf Hf O O O O O Hf Hf O O O O O O Hf Hf O O Hf O Hf O O Hf Hf O Hf Hf O O Hf O Hf O O Hf O O O O O O Hf O Hf O O Hf O O O Hf O Hf Hf O O Hf Hf O O O Dy O O O Dy Dy Dy Dy Dy O O O O O Sr O Sr", "tags": "1110110010000111110001001100101010111010100110110100000000110000011111112122121211122221112122111121111112211221122212222121222211221112112221121111111111111111111", "positions_angstrom": [[1.854, 3.803, 11.652], [10.43, 4.149, 9.494], [2.46, 0.464, 9.342], [2.556, 7.418, 8.643], [2.676, 2.436, 11.434], [5.918, 2.691, 13.472], [2.048, 0.667, 7.816], [3.734, 3.728, 5.882], [1.684, 9.61, 9.764], [0.396, 8.59, 7.598], [4.088, 7.032, 8.293], [5.14, 9.681, 6.764], [4.251, 5.845, 7.205], [1.389, 2.267, 15.14], [4.184, 2.608, 10.956], [7.776, 4.192, 12.055], [0.092, 7.808, 10.071], [1.469, 6.412, 11.465], [7.866, 5.01, 7.493], [4.957, 4.532, 6.567], [5.914, 10.472, 7.965], [8.264, 10.448, 9.249], [1.022, 4.642, 8.456], [4.654, 8.32, 7.503], [6.425, 1.658, 10.108], [6.382, 8.88, 10.133], [7.579, 8.41, 7.794], [7.849, 2.363, 8.233], [6.975, 3.918, 13.413], [9.134, 9.117, 5.722], [0.104, 1.686, 12.85], [1.551, 3.405, 7.544], [7.038, 4.485, 9.769], [1.189, 8.236, 8.946], [5.304, 0.388, 12.039], [10.322, 6.716, 11.541], [4.657, 8.128, 12.151], [7.139, 3.821, 8.313], [3.821, 5.432, 11.838], [9.204, 5.132, 5.35], [2.483, 5.261, 11.02], [6.347, 9.361, 5.688], [3.873, 10.435, 6.09], [2.366, 5.017, 9.406], [5.041, 1.218, 10.732], [7.524, 7.031, 5.607], [6.638, 6.593, 11.466], [1.803, 1.583, 10.342], [2.306, 0.413, 6.232], [4.018, 0.379, 9.72], [7.704, 5.474, 5.945], [7.001, 9.549, 8.788], [0.225, 5.644, 5.738], [2.143, 3.384, 6.002], [7.676, 8.526, 6.169], [5.615, 3.677, 7.784], [6.231, 4.824, 5.538], [2.024, 1.841, 5.499], [4.848, 6.843, 9.676], [9.021, 1.799, 10.717], [0.423, 7.21, 5.282], [0.58, 5.734, 7.332], [1.295, 9.807, 5.567], [1.266, 4.502, 5.173], [0.193, 8.676, 6.007], [5.558, 7.666, 10.892], [7.594, 5.431, 10.93], [7.942, 1.516, 9.609], [9.037, 6.062, 10.674], [4.95, 2.613, 14.79], [2.72, 1.613, 12.844], [1.342, 1.379, 13.787], [10.172, 6.967, 21.537], [4.472, 1.105, 15.125], [8.422, 9.719, 23.311], [6.674, 8.43, 22.931], [4.884, 8.391, 19.445], [3.176, 4.447, 21.348], [4.793, 5.633, 19.619], [4.926, 2.037, 23.37], [8.453, 3.153, 18.808], [5.08, 3.115, 19.097], [8.31, 6.379, 15.89], [10.178, 3.188, 22.936], [1.423, 0.603, 21.837], [6.68, 4.438, 21.351], [1.428, 2.037, 23.364], [5.115, 6.364, 15.987], [1.475, 0.44, 19.736], [6.094, 5.254, 13.808], [10.172, 8.431, 22.93], [10.194, 9.806, 19.234], [4.919, 9.721, 23.305], [8.423, 7.279, 23.358], [6.73, 0.384, 17.569], [1.465, 3.058, 19.572], [1.437, 5.605, 19.7], [1.371, 8.446, 19.289], [8.424, 5.848, 21.831], [8.396, 6.718, 17.911], [4.887, 0.372, 19.609], [10.216, 5.716, 17.759], [4.943, 6.901, 17.976], [5.855, 3.122, 16.119], [3.2, 9.456, 19.253], [4.921, 7.281, 23.357], [4.924, 4.476, 23.303], [3.223, 4.188, 19.206], [1.47, 1.669, 18.062], [1.419, 9.722, 23.302], [4.922, 5.85, 21.831], [6.697, 5.162, 15.755], [8.398, 10.63, 19.746], [8.428, 2.035, 23.372], [4.924, 0.603, 21.843], [1.425, 4.478, 23.299], [2.135, 3.998, 15.903], [6.678, 9.689, 21.353], [3.174, 6.969, 21.533], [6.678, 3.185, 22.938], [3.176, 1.717, 21.549], [1.605, 10.316, 14.106], [6.673, 6.963, 21.541], [2.862, 5.4, 17.57], [3.171, 9.693, 21.347], [10.176, 4.442, 21.348], [3.177, 3.189, 22.933], [6.677, 1.714, 21.556], [6.6, 9.707, 19.132], [6.75, 7.953, 17.988], [10.174, 1.718, 21.552], [8.425, 0.6, 21.844], [10.45, 0.444, 17.56], [3.214, 8.001, 17.631], [6.684, 5.335, 17.796], [3.173, 8.433, 22.927], [3.052, 2.882, 17.503], [6.79, 4.091, 19.349], [1.423, 5.852, 21.826], [8.428, 4.475, 23.306], [10.168, 9.692, 21.351], [10.269, 4.229, 19.136], [1.404, 6.896, 17.982], [1.424, 7.282, 23.353], [0.743, 7.774, 16.284], [8.417, 5.612, 19.704], [4.011, 6.312, 13.812], [10.116, 5.429, 12.733], [3.771, 3.762, 14.757], [9.361, 8.281, 18.434], [3.911, 9.99, 13.283], [10.222, 6.629, 14.502], [4.877, 1.49, 17.51], [2.212, 9.255, 15.924], [10.056, 3.533, 11.518], [10.064, 7.938, 12.634], [2.972, 0.202, 17.602], [3.533, 8.321, 14.608], [7.987, 3.803, 14.683], [10.854, 3.247, 17.314], [10.074, 10.039, 11.296], [1.696, 5.578, 14.839], [8.632, 1.896, 16.633]]}, "notes_on_the_results": {"known_limit": "Where our DFT code holds a lanthanide's 4f shell in the core, it uses pslibrary's PAW files with an added f projector. That projector was set by agreement with VASP, so a repeat in VASP isn't wholly independent. "}, "run_times": ["melt and quench of 2 cells with the learned potential PET-MAD, 64 runs (163 atoms): 3,008 to 5,317 s each on 4 vCPUs (AMD EPYC, Intel Xeon).", "r²SCAN relaxation in our DFT code, 128 runs (163 atoms): 132 to 800 s each on 16 vCPUs (AMD EPYC, Intel Xeon).", "HSE06 single point in our DFT code, 4 runs (163 atoms): 485 to 1,202 s each on 16 vCPUs (AMD EPYC, Intel Xeon)."]}